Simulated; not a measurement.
{"formula": "PdSO3", "space_group": "P2_1/m", "property": "lattice thermal conductivity", "of": {"temperature_K": 600}, "method": {"name": "the phonons' Boltzmann equation with three-phonon, four-phonon and isotope scattering, and wave-like tunnelling between branches, on forces from r²SCAN+rVV10", "program": "The DFT code, and phono3py 4.13, with our own scripts for the force constants, the four-phonon rates and the isotopes' scattering", "known_error": "In our test of r²SCAN+rVV10 near 300 K on 14 crystals of layers or chains, and none of molecules, it was typically a factor of 1.4 from the measured value, and mostly too high. Our first tests had four-phonon rates from the quartic constants alone. With this record's method, on r²SCAN's or r²SCAN+rVV10's forces from the DFT code, 68 crystals' conductivities near 300 K lay a median of 12% above their measured values, and missed them by a factor of 1.3 on average. Most of those have no molecular ion."}, "notes": ["The crystal is taken as perfectly ordered, and any mixing of its elements on one kind of site, as in a solid solution, would usually lower the conductivity, and greatly if their masses differ widely.", "The conductivity is a mean over directions, for the perfect lattice as it is at 0 K, whether or not that survives to this temperature.", "The force constants were fitted to the forces in 142 randomly displaced supercells, with Born charges found by perturbation theory with r²SCAN.", "Across weak bonds the value is the least sure: in three layered crystals, other random supercells moved it by 11 to 24%, and the ratio of the best direction to the worst by up to 37%.", "The strongest bonds set the cubic forces' share, which says little of a loosely held atom.", "The carriers' medians are weighted by the heat that each mode carries, and that of the free path needn't be the product of the other two. These medians follow whichever modes still carry the heat, so more scattering can raise them.", "The carriers' speed along a direction is only its part that way, and the figures that name no direction are of the mean.", "Branches are counted from the lowest at each wavevector.", "The phonons' mesh has 1,089 wavevectors, and a listed mode's share of the heat is that of all its equivalent wavevectors together. The modes nearest Γ also stand for the longer waves that the mesh misses, so their shares, and those of the lowest frequencies, depend on the mesh. The four-phonon rates are sampled at random, so the lifetime and share of a mode that is scattered mostly that way can be far off.", "Tunnelling between branches is in the conductivity, and is left out of the shares of the heat and of the medians.", "An element's sites are numbered in the order in which the structure lists them.", "Wavevectors q are in the reciprocal axes of the conventional cell."], "caution": "The crystal's structure or ground state is in some doubt; see the notes after the results.", "structure": {"cell": {"a": 5, "b": 6.343, "c": 5.042, "beta": 119.34}, "sites": [["Pd", "2e", 0.157, 0.25, 0.3517], ["S", "2e", 1.0114, 0.25, 0.6906], ["O", "2e", 0.2816, 0.25, 1.001], ["O", "4f", 0.1983, 0.5679, 0.3555]], "relaxed_in": "r²SCAN+rVV10", "starting_structure": "a calculated one from the Alexandria database"}, "values": {"conductivity_W_per_m_K": 4.1, "conductivity_by_axis_W_per_m_K": {"a": 1.7, "b": 7.4, "c": 4.2}, "principal_conductivities_W_per_m_K": [0.83, 4.2, 7.4], "isotopically_pure_conductivity_W_per_m_K": 4.2, "conductivity_in_100_nm_grains_W_per_m_K": 3.5, "conductivity_by_axis_within_one_100_nm_grain_W_per_m_K": {"a": 1.4, "b": 6.4, "c": 3.5}, "frequency_below_which_heat_is_carried_in_100_nm_grains_cm-1": {"50%": 65, "90%": 187}, "percent_of_heat_by_the_lowest_three_branches_in_100_nm_grains": 70, "lattice_thermal_diffusivity_mm2_per_s": 1.6, "isochoric_heat_capacity_MJ_per_m3_K": 2.61, "heat_carriers": {"median_free_path_nm": 13, "median_speed_km_per_s": 3.3, "median_lifetime_ps": 3.3, "percent_of_heat_capacity_that_carries_half_the_heat": 1.8}, "heat_carriers_along_the_best_direction": {"median_speed_km_per_s": 3.0, "median_lifetime_ps": 2.5, "percent_of_heat_capacity_that_carries_half_the_heat": 1.4}, "heat_carriers_along_the_worst_direction": {"median_speed_km_per_s": 1.6, "median_lifetime_ps": 5.5, "percent_of_heat_capacity_that_carries_half_the_heat": 0.29}, "frequency_below_which_heat_is_carried_cm-1": {"50%": 59, "90%": 180}, "percent_of_heat_by_frequency_cm-1": {"0 to 50": 30, "50 to 100": 46, "100 to 150": 9, "150 to 200": 8, "200 to 250": 1, "250 to 300": 1, "300 to 350": 0, "over 350": 5}, "percent_of_heat_by_branch": {"1": 24, "2": 27, "3": 24, "4": 4, "5": 2, "6": 3, "7 to 30": 16}, "modes_that_carry_the_most_heat": [{"branch": 3, "at": "q = (1/11, 1/9, 0)", "equivalent_wavevectors": 4, "frequency_cm-1": 51, "speed_km_per_s": 8.1, "lifetime_ps": 5.7, "percent_of_heat": 1.7}, {"branch": 3, "at": "q = (1/11, 0, −1/11)", "equivalent_wavevectors": 2, "frequency_cm-1": 39, "speed_km_per_s": 6.1, "lifetime_ps": 14, "percent_of_heat": 1.5}, {"branch": 3, "at": "q = (0, 1/9, 1/11)", "equivalent_wavevectors": 4, "frequency_cm-1": 52, "speed_km_per_s": 7.7, "lifetime_ps": 4.7, "percent_of_heat": 1.3}, {"branch": 3, "at": "q = (0, 0, 1/11)", "equivalent_wavevectors": 2, "frequency_cm-1": 38, "speed_km_per_s": 6.2, "lifetime_ps": 12, "percent_of_heat": 1.3}, {"branch": 3, "at": "q = (1/11, 1/9, −1/11)", "equivalent_wavevectors": 4, "frequency_cm-1": 52, "speed_km_per_s": 7.6, "lifetime_ps": 4.8, "percent_of_heat": 1.3}, {"branch": 3, "at": "q = (1/11, 1/9, 1/11)", "equivalent_wavevectors": 4, "frequency_cm-1": 54, "speed_km_per_s": 7.5, "lifetime_ps": 4.8, "percent_of_heat": 1.0}, {"branch": 2, "at": "q = (0, 1/9, 1/11)", "equivalent_wavevectors": 4, "frequency_cm-1": 39, "speed_km_per_s": 5.3, "lifetime_ps": 7.2, "percent_of_heat": 1.0}, {"branch": 2, "at": "q = (1/11, 1/9, −1/11)", "equivalent_wavevectors": 4, "frequency_cm-1": 39, "speed_km_per_s": 5.2, "lifetime_ps": 7.4, "percent_of_heat": 1.0}], "heat_capacity_weighted_anharmonic_linewidth_percent_of_frequency": 3.7, "cubic_forces_at_classical_thermal_displacements_percent_of_harmonic": 20, "four_phonon_percent_of_heat_carrying_phonons_scattering": 29, "tunnelling_percent_of_conductivity": 8}, "ground_state": {"method": "r²SCAN+rVV10", "program": "dft", "energy_above_hull_meV_per_atom": 53, "magnetic_order": "none"}, "notes_on_the_results": {"notes": ["The isotopes' scattering is by Tamura's formula, with each atom's density of modes from our own sum over 33,333 wavevectors, in place of phono3py's widths.", "The four-phonon rates are our own sum of the golden rule. Beside the quartic constants, their amplitude has the cubic ones in second order, which cancel much of the quartic term where stiff bonds swing.", "Resonances, which the three-phonon rates already count, are subtracted from the four-phonon ones, and a rate that then falls below zero is set to zero.", "The direction of the lowest principal value lies 1° from the normal to b and c.", "The conductivity would be 45% higher without four-phonon scattering, and 4% lower in the relaxation-time approximation.", "Our own correction for the longest sound waves, which phono3py's mesh samples poorly, gives 6% of the conductivity.", "The grains' walls are taken to scatter every phonon. The conductivity in grains includes 0.35 W/(m K) of tunnelling, which was calculated again with the walls' scattering added to the modes' widths. The values by axis within one grain include tunnelling.", "Tunnelling isn't calculated again for the mean values without four-phonon scattering and with one isotope of each element, but is held at 0.35 W/(m K).", "By the fitted force constants, the lowest optical mode at Γ is 104 cm⁻¹, with 72% of its kinetic energy on O (42% on O2 and 30% on O1) and 28% on Pd; and the lowest mode of the waves that double the cell, at q = (1/2, 0, 0), is 17 cm⁻¹, moving the atoms mostly along c, with 58% of its kinetic energy on Pd, 25% on O (16% on O2) and 17% on S. Under 40 cm⁻¹ the fit can be off by tens of cm⁻¹, and can hide a weak instability. A mode can be low because its atoms are heavy, so these shares needn't show which atom is held most loosely.", "A separate calculation of its harmonic spectrum, by frozen waves, found no imaginary mode at its own wavevectors.", "The remaining notes are on the crystal's structure and ground state.", "Learned potentials relaxed some other structures of this formula and put them higher, and DFT didn't calculate them, so one may still be lower.", "In our tests on compounds of Rh, Ir, Pd, Pt or Au with oxygen or a halogen, so narrow a gap in r²SCAN+rVV10 was typically 45 to 65% narrower than HSE06's, which may itself be too wide."]}, "run_times": {"this_property": ["Drawing of randomly displaced supercells: 2 s on 4 vCPUs (AMD EPYC).", "r²SCAN+rVV10 single point, 146 runs: from 6 s (30 atoms, 2×2×2 k-mesh) to 1.8 min (50 atoms, 12 k-points) on 4 vCPUs, summing to 61 min.", "r²SCAN DFPT permittivity and Born charges with their ground state (10 atoms, 160 k-points, 648-point k-mesh for the density and further k-points of its own for the field's response): 4.9 min on 4 vCPUs (AMD EPYC 9R45).", "phono3py and our own script, phonon Boltzmann transport with three-phonon scattering and randomly sampled four-phonon processes, after a fit of force constants to given forces (10 atoms, 1,089 three-phonon q-points): 12 min on 16 vCPUs (AMD EPYC).", "Together these used 7.6 vCPU-hours."]}}